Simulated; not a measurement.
{"formula": "Ti4CrRu3", "space_group": "P4/mmm", "property": "plasma frequency and Fermi velocity", "method": {"name": "r²SCAN", "program": "The DFT code and BoltzTraP2 26.3.1", "known_error": "In our tests on 28 metals, its plasma frequencies missed the measured ones by 13% in the median and were mostly too high, most of all in the magnets Fe and FeSn, at 1.7 and 2.6 times the measured."}, "notes": ["BoltzTraP2 interpolated the bands from 1518 irreducible k-points. The sums over the Fermi surface are at 300 K, without spin–orbit coupling. The plasma frequency is Drude's, unscreened. All electrons are taken to have one mean free path λ, which isn't calculated. Correlations that make electrons heavier are left out.", "These are the figures of the magnetic order that is given, and can change much with that order.", "The remaining notes are on the crystal's structure and ground state.", "r²SCAN puts the magnetic metals Cr, Fe and Co too low in energy beside many of their compounds, so one that has been made can seem unstable, most of all where that element is among its competing phases.", "r²SCAN can give a metal moments that are too large, or that the real one lacks, and can choose the wrong order."], "caution": "The crystal's structure or ground state is in some doubt; see the notes after the results.", "structure": {"cell": {"a": 3.06, "c": 12.324}, "sites": [["Ti", "2g", 0, 0, 0.1263], ["Ti", "2g", 0, 0, 0.3749], ["Cr", "1c", 0.5, 0.5, 0], ["Ru", "1d", 0.5, 0.5, 0.5], ["Ru", "2h", 0.5, 0.5, 0.2514]], "relaxed_in": "r²SCAN", "starting_structure": "a calculated one from the Alexandria database"}, "values": {"plasma_frequency_eV": 3.89, "rms_fermi_velocity_1e5_m_per_s": 3.95, "resistivity_times_mean_free_path_1e-16_ohm_m2": 15.4, "lowest_plasma_frequency_eV": 2.76, "highest_plasma_frequency_eV": 4.35, "resistivity_times_mean_free_path_along_best_axis_1e-16_ohm_m2": 12.2, "resistivity_times_mean_free_path_along_worst_axis_1e-16_ohm_m2": 32.5}, "ground_state": {"method": "r²SCAN", "program": "dft", "energy_above_hull_meV_per_atom": 23, "magnetic_order": "antiferromagnetic", "kind_of_order_is_decided_in_this_method": false}, "notes_on_the_results": {"notes": ["The plasma frequency is 4.35 eV in the ab plane and 2.76 along c, with a root mean square of 3.89. On their own k-mesh, these sums have 0.54 states per eV and atom at the Fermi level.", "The resistivity times λ is 12.2 × 10⁻¹⁶ Ω m² in the ab plane and 32.5 along c, with a harmonic mean of 15.4.", "The remaining notes are on the crystal's structure and ground state.", "The magnetic order is undecided, since the lowest states are too close to rank with confidence."]}, "run_times": {"this_property": ["r²SCAN single point with band energies, 13 runs (16 atoms, 392 k-points, spin-polarised): from 31 s (bands at 55 k-points) to 1.7 min (bands at 320 k-points) on 16 vCPUs (AMD EPYC), summing to 14 min.", "BoltzTraP2, band interpolation and Boltzmann transport, 5 runs (16 atoms): from 6 s (20 bands, 55 irreducible k-points) to 21 s (22 bands, 1,518 irreducible k-points) on 4 vCPUs (AMD EPYC), summing to 50 s.", "Together these used 3.8 vCPU-hours."]}}